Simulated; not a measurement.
{"fragment": "HCOO", "formula": "CHO2", "covered_by": "(Cp)*, 3 in the cell, or 1.9 a nm²", "abbreviations": {"Cp": "cyclopentadienyl, C5H5"}, "face": "Rh(111)", "about": "Part of a network of reactions for the thermal atomic layer deposition of Rh on itself. The slab was cut from the crystal at rev-vdW-DF2's lattice (a = 3.811 Å), and is 6.6 Å thick, with its lowest 50% of atoms held. In rev-vdW-DF2's tests of this slab with Cl, CO and an adatom, a finer k-mesh than the energies' moved an energy of adsorption by up to 0.01 eV (0.6%), a wider cell (where the site was the same) by 0.04 eV (2.1%), and more held layers by 0.06 eV (3.0%), where the percentages are of those energies' mean size. The clean slab has no moment in rev-vdW-DF2, but r²SCAN+rVV10 has a magnetic state that is 3 meV an atom lower, which isn't used.", "method": "Plane-wave PAW DFT in our DFT code. rev-vdW-DF2 made the structures and vibrations, from starts that learned potentials proposed, and r²SCAN+rVV10, optB88-vdW and RPBE are single points on those structures. optB88-vdW is close kin to rev-vdW-DF2, so their agreement shows little. RPBE has no dispersion, so it binds large fragments too weakly, to the slab and to each other. A star marks what is adsorbed. Energies are electronic, with no zero-point energy unless they say so. PET-MAD ran with D3 dispersion. The slab is Rh100, with its lowest 50 atoms held, in a cell of 1.57 nm² by 22.5 Å, with a dipole correction. Its k-mesh is 2×2 shifted for structures and 3×3 for energies, which are extrapolated from a Gaussian smearing of 0.2 eV. Each energy had a search for lower electronic states. rev-vdW-DF2's also tested for a magnet, and the other methods have spin only where it found one. In a bond or a structure the slab's atoms are marked (s) and the layer's (l), and z is from the slab's highest atom under the layer alone. Atoms count as bonded within 1.22 times the sum of their covalent radii plus 0.1 Å, and hollows of different stacking aren't told apart. Wavenumbers are with the slab held still, so by the reduced mass the stretch of a bond to one of its atoms is too low, by up to about half where that atom is much the lighter. The layer is held still too, so the stretch of a heavy atom's bond to one of its light atoms can be several times too low. The layer's copies are spectators, and whatever the equation names is added to them. Every structure has that same count, which stay whole on the slab but are arranged anew, and its energy is taken against the layer alone, as its own search arranged it, which needn't be the lowest way. What is added can squeeze the spectators into the rest of a small cell, which can cost more than on a wide face at this coverage. Only a metal atom that is added, bare or in a complex, may bond to spectators, and not if one of its ligands is their like. Any other bond to one counts as another species, and so as another step. Whether such a layer would form, or last at a process's temperature, isn't tested here.", "the_layer_alone_in_rev-vdW-DF2": {"copies_by_their_bonds": {"C to 1 Rh (×5)": 3}}, "known_errors": ["Against 9 binding energies of H, O and small molecules on Ru, Rh and Ir, derived from measurements, the mean absolute error was 0.33 eV (29% of the mean size) in rev-vdW-DF2, 0.49 (43%) in r²SCAN+rVV10, 0.33 (29%) in optB88-vdW and 0.29 (25%) in RPBE. In rev-vdW-DF2, all of them were too strong. RPBE's error is mostly that of NH₃ and two alkanes, which it binds too weakly or not at all. In rev-vdW-DF2, 7 differences between them of over 0.2 eV (0.61 on average) were 25% off, and 100% had the right sign. So rev-vdW-DF2 missed our pass mark (0.2 eV and 25%, with differences under 50% off and 85% right in sign). Trends between faces are barely tested. No measured case had a halogen, a precursor or a large ligand, or was on Mo or a compound.", "That check is of clean faces. Among spectators only two values were checked, water's binding among O on Ru and CO's barrier to burning among O on Rh (with 0.44 of a layer, against the measured 0.5), and the mean absolute error was 0.18 eV (20% of the mean size) in rev-vdW-DF2, 0.33 (37%) in r²SCAN+rVV10, 0.18 (21%) in optB88-vdW and 0.27 (30%) in RPBE. These are too few for a pass.", "A lower arrangement may exist. A fragment that is no step's reactant has seldom had such a start.", "Of 161 random states and tops on covered faces, a search twice as long from another seed found one lower by over 0.1 eV for 29 (18%), by 1.12 eV at most, and only a higher one for 25. It found one for 1 of the 2 that had none.", "In 14 random cases with no spin in the narrower cells, VASP's r²SCAN+rVV10 gave the saddles' heights over their two ends within 0.008 eV of this program's on average (1.0% of their mean size), and 0.04 eV at worst."], "search": "The learned potential PET-MAD relaxed 56 starts, and then 32 changes to the lowest. Another learned potential relaxed the lowest again. DFT relaxed 4 of the proposed structures.", "reaction": "2 H2O(g) + CH4(g) → HCOO* + 3.5 H2(g)", "its_energy_eV": {"covered": {"rev-vdW-DF2": 1.02, "r²SCAN+rVV10": 1.06, "optB88-vdW": 0.84, "RPBE": 1.98, "range": "1.14 eV, 93% of their mean size (0.22 eV without RPBE)", "signs": "agree"}, "clean": {"rev-vdW-DF2": 1.13, "r²SCAN+rVV10": 1.17, "optB88-vdW": 0.98, "RPBE": 2.0}}, "rise_from_the_clean_face_eV": {"rev-vdW-DF2": -0.11, "r²SCAN+rVV10": -0.11, "optB88-vdW": -0.14, "RPBE": -0.02, "range": "0.12 eV, of values near zero (0.03 eV without RPBE)", "signs": "too near zero to tell"}, "in_rev-vdW-DF2": {"bonded": "O to 1 Rh (×2)", "bonded_on_the_clean_face": "O to 1 Rh (×2)", "bonds_to_the_slab_Å": {"O1–Rh(s)": [2.13], "O4–Rh(s)": [2.13]}, "own_bonds_Å": {"O1–C2": 1.26, "C2–H3": 1.11, "C2–O4": 1.27}, "bader_charge_e": -0.59, "bader_charges_e": {"O1": -1.11, "C2": 1.57, "H3": 0.05, "O4": -1.11}, "work_function_eV": {"the_layer_alone": 4.02, "with_it": 3.96}, "wavenumbers_cm-1": "89 120 130 279 310 315 745 954 1292 1323 1502 2902", "to_the_nearest_spectators_Å": ["O1–H(l) 2.47", "O4–H(l) 2.52", "O4–H(l) 3.34"], "structure_Å": "O1 0.00 0.00 2.02; C2 -0.59 0.97 2.57; H3 -0.60 0.97 3.68; O4 -1.18 1.95 2.02; Rh(s) 0.09 -0.18 -0.11; Rh(s) -1.27 2.14 -0.10; H(l) -0.06 -2.45 2.32; H(l) -0.30 4.27 2.44; H(l) -4.15 0.49 2.42"}, "notes": ["Some of the clean face's values are from a cell of another width."], "run_times": ["a search for a fragment's layers with the learned potential PET-MAD (160 atoms): 1,438 s on 16 vCPUs (AMD EPYC).", "anneals by molecular dynamics, and relaxations with a learned potential, and not DFT (130 atoms): 100 s on one shared H100.", "relaxations with a learned potential, and not DFT, 2 runs (130 to 134 atoms): 1 to 2 s each on one shared H100.", "rev-vdW-DF2 relaxation of a slab in our DFT code, 8 runs (130 to 134 atoms): 118 to 363 s each on 16 vCPUs (AMD EPYC).", "rev-vdW-DF2 single point on a slab in our DFT code, with a search for lower electronic states, 4 runs (130 to 134 atoms): 82 to 813 s each on 16 vCPUs (AMD EPYC).", "a search for a fragment's poses with the learned potential PET-MAD (104 atoms): 677 s on 16 vCPUs (AMD EPYC).", "a search for a fragment's poses among spectators with the learned potential PET-MAD (134 atoms): 494 s on 16 vCPUs (AMD EPYC).", "r²SCAN+rVV10 single point on a slab in our DFT code, with a search for lower electronic states, 2 runs (130 to 134 atoms): 442 to 473 s each on 16 vCPUs (AMD EPYC).", "optB88-vdW single point on a slab in our DFT code, with a search for lower electronic states, 2 runs (130 to 134 atoms): 140 to 160 s each on 16 vCPUs (AMD EPYC).", "RPBE single point on a slab in our DFT code, with a search for lower electronic states, 2 runs (130 to 134 atoms): 114 to 123 s each on 16 vCPUs (AMD EPYC).", "rev-vdW-DF2 force constants of an adsorbate by finite differences in our DFT code (134 atoms): 1,153 s on 16 vCPUs (AMD EPYC)."]}